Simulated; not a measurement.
{"formula": "PrAuSb2", "space_group": "P4/nmm", "property": "Bader charges", "method": {"name": "r²SCAN+rVV10, with Bader's analysis of the density", "program": "our DFT code", "known_error": "In our tests on ten compounds of lanthanides with 4f in the core, our DFT code's charge on the lanthanide was 0.03 to 0.08 e higher than VASP's, and no other element's differed by more."}, "notes": ["Sites are numbered by element in the order of the structure's list, and are given only where an element's atoms differ by 0.05 e or more.", "A Bader charge is not an oxidation state: in a salt it's usually smaller, and in an alloy it also counts how the atoms share the space.", "Our own script averages the atoms' charges, and gives any maximum of the density on a bond between two like atoms of a non-metal or metalloid to those atoms.", "Electrons between the atoms, as in an electride, count as an atom's unless the density has a maximum there.", "The values leave out spin–orbit coupling.", "The remaining notes are on the crystal's structure and ground state.", "Pr is calculated as trivalent, with its 4f electrons held in the core, so their moment and levels are left out. Its PAW file is pslibrary's, regenerated with an added f projector that was set by agreement with VASP.", "The ground state's values with spin–orbit coupling are our DFT code's without it, plus the changes that VASP finds in r²SCAN, since our DFT code can't add it with our PAW files that hold 4f electrons in the core."], "values": {"mean_charges_e": {"Pr": 1.53, "Au": -0.57, "Sb": -0.48}, "charges_of_unlike_sites_e": {"Sb1": -0.57, "Sb2": -0.39}, "mean_basin_volumes_Å3": {"Pr": 21.1, "Au": 22.2, "Sb": 29.2}}, "structure": {"origin_choice": 2, "cell": {"a": 4.403, "c": 10.494}, "sites": [["Pr", "2c", 0.25, 0.25, 0.2564], ["Au", "2a", 0.75, 0.25, 0], ["Sb", "2b", 0.75, 0.25, 0.5], ["Sb", "2c", 0.25, 0.25, 0.8286]], "relaxed_in": "r²SCAN+rVV10", "starting_structure": "a calculated one from the Materials Project"}, "ground_state": {"method": "r²SCAN+rVV10", "program": "our DFT code", "energy_above_hull_meV_per_atom": 31, "magnetic_order_without_4f_moments": "none"}, "run_times": {"this_property": ["Our DFT code, r²SCAN+rVV10 single point with Bader charges (8 atoms, 432 k-points): 28 s on 4 vCPUs (AMD EPYC)."]}}